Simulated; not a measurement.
{"formula": "MgNb2O6", "space_group": "C2/m", "property": "Seebeck coefficient against doping and temperature", "of": {"carriers": "holes"}, "method": {"name": "Boltzmann equation at a constant relaxation time, on HSE06's bands with spin–orbit coupling, as our own script fitted them to its levels and r²SCAN's", "program": "The DFT code and BoltzTraP2 26.3.1", "known_error": "In our only tests with gaps over 1 eV in r²SCAN, on three oxides and TiCoSb, whose gaps reach 2.2 eV, it fell short of all 14 measured coefficients, typically by a third."}, "notes": ["BoltzTraP2 interpolated the bands from 411 k-points that symmetry leaves distinct, and misses further points near the edges by about 1 meV.", "Each mass is that of one parabolic band with as many holes and the same conductivity or Seebeck coefficient.", "The values without an axis are for grains of all orientations side by side. In so low a symmetry the axes are the conductivity's principal ones, which are found anew at each doping and temperature.", "While one sign of carrier conducts, the coefficient depends on how the relaxation time changes with energy, and not on its length. The second set of values has scattering in proportion to the density of states, which in doped crystals missed measurements by more, nearly always falling short, and sometimes had the wrong sign.", "Doping only moves the Fermi level in the static crystal's bands, which is crude at 10²¹ per cm³. Phonon drag and polarons are left out, and whether the crystal can be so doped or so heated isn't calculated.", "The remaining notes are on the crystal's structure and ground state.", "In a wide-gap oxide of Ti, V, Nb, Ta, Mo or W, the gap in r²SCAN is typically 0 to 15% below the measured edge of absorption, by our tests."], "caution": "Some of these results are doubtful; see the notes after them.", "structure": {"cell": {"a": 9.84, "b": 3.745, "c": 6.686, "beta": 115.1}, "sites": [["Mg", "2a", 0, 0, 0], ["Nb", "4i", 0.1821, 0, 0.6464], ["O", "4i", 0.0164, 0, 0.7088], ["O", "4i", 0.3037, 0, 0.4318], ["O", "4i", 0.348, 0, 0.9039]], "relaxed_in": "r²SCAN", "starting_structure": "a calculated one from the Alexandria database"}, "values": {"net_doping_per_cm3": [1e+18, 1e+19, 1e+20, 1e+21], "seebeck_coefficient_microvolt_per_K": {"300 K": [742, 544, 347, 163], "600 K": [825, 626, 428, 234], "900 K": [870, 671, 473, 277]}, "seebeck_coefficient_with_scattering_by_density_of_states_microvolt_per_K": {"300 K": [683, 485, 289, 110], "600 K": [769, 570, 372, 180], "900 K": [820, 622, 424, 228]}, "seebeck_coefficient_by_axis_microvolt_per_K": {"best conducting": {"300 K": [746, 548, 351, 166], "600 K": [824, 626, 428, 233], "900 K": [867, 669, 471, 274]}, "second": {"300 K": [736, 538, 341, 156], "600 K": [815, 617, 419, 224], "900 K": [861, 663, 465, 269]}, "third": {"300 K": [737, 539, 343, 168], "600 K": [843, 645, 447, 255], "900 K": [890, 692, 494, 297]}}, "conductivity_over_relaxation_time_1e18_per_ohm_m_s": {"300 K": [0.01, 0.1, 1.0, 9.8], "600 K": [0.0082, 0.082, 0.82, 7.8], "900 K": [0.0064, 0.064, 0.64, 6.2]}, "conductivity_over_relaxation_time_by_axis_1e18_per_ohm_m_s": {"best conducting": {"300 K": [0.017, 0.17, 1.7, 16], "600 K": [0.014, 0.14, 1.4, 13], "900 K": [0.011, 0.11, 1.1, 10]}, "second": {"300 K": [0.0095, 0.095, 0.94, 8.8], "600 K": [0.0071, 0.071, 0.7, 6.6], "900 K": [0.0053, 0.053, 0.53, 5.0]}, "third": {"300 K": [0.0047, 0.047, 0.46, 4.3], "600 K": [0.004, 0.04, 0.39, 3.8], "900 K": [0.0034, 0.034, 0.34, 3.3]}}, "fermi_level_below_the_valence_band_top_eV": {"300 K": [-0.16, -0.1, -0.04, 0.04], "600 K": [-0.38, -0.26, -0.14, -0.01], "900 K": [-0.62, -0.45, -0.27, -0.08]}, "conductivity_mass_in_electron_masses": {"300 K": [2.7, 2.7, 2.7, 2.9], "600 K": [3.4, 3.4, 3.4, 3.6], "900 K": [4.4, 4.4, 4.4, 4.6]}, "seebeck_mass_in_electron_masses": {"300 K": [6.8, 6.8, 6.9, 6.9], "600 K": [6.5, 6.5, 6.5, 6.4], "900 K": [6.1, 6.1, 6.1, 6.1]}, "highest_power_factor_over_relaxation_time_1e10_W_per_m_K2_s": {"300 K": 26, "600 K": 43, "900 K": 47}, "doping_at_that_power_factor_per_cm3": {"300 K": 1e+21, "600 K": 1e+21, "900 K": 1e+21}, "seebeck_coefficient_at_that_power_factor_microvolt_per_K": {"300 K": 163, "600 K": 234, "900 K": 277}, "gap_of_these_bands_eV": 5.49}, "ground_state": {"method": "r²SCAN", "program": "dft", "energy_above_hull_meV_per_atom": 73, "magnetic_order": "none"}, "notes_on_the_results": {"notes": ["The bands are r²SCAN's, corrected by a fit to HSE06's own levels at 61 k-points. Near the edges the fit misses a point that is left out of it by about 4 meV, on average.", "The bands have a gap of 5.49 eV, against a gap of 4.39 eV in r²SCAN with spin–orbit coupling.", "Within 0.3 eV of their top, the valence bands have maxima at a point near k = (0.63, 0.39, 0.19) (4 valleys), at a point near k = (0.53, 0.01, −0.19) (2 valleys, 0.09 eV lower), at a point near k = (1, 0.2, 0) (2 valleys, 0.15 eV lower), at the zone-boundary point k = (0, 0, 0.5) (one valley, 0.25 eV lower) and further off at other points. Here k is in the reciprocal axes of the conventional cell. Valleys with a barrier of under 15 meV between them count as one.", "The highest power factor is sought among the dopings of 10¹⁷ to 10²¹ per cm³ that give the coefficient the carriers' own sign, and leave the Fermi level within 0.5 eV of the gap. At 300, 600 and 900 K it is still rising at one of those limits.", "The remaining notes are on the crystal's structure and ground state.", "The crystal lies 73 meV per atom above another structure of this formula, a measured one (COD 9012222) in space group Pbcn."]}, "run_times": {"this_property": ["r²SCAN+SOC single point with band energies, 7 runs (9 atoms, 100 k-points): from 6 s (bands at 12 k-points) to 17 s (bands at 149 k-points) on 16 vCPUs (AMD EPYC), summing to 72 s.", "Gaussian-process model of a hybrid's correction to the bands, 3 runs: 3 to 4 s each on 4 vCPUs (AMD EPYC), summing to 10 s.", "HSE06+SOC single point with band energies, 2 runs (9 atoms, 50 k-points, light settings): 31 s (bands at 19 k-points) and 33 s (bands at 24 k-points) on 16 vCPUs (AMD EPYC).", "BoltzTraP2, band interpolation and Boltzmann transport (9 atoms, 13 bands, 411 irreducible k-points): 15 s on 4 vCPUs (AMD EPYC).", "BoltzTraP2, band interpolation and search for valleys (9 atoms, 13 bands, 411 irreducible k-points): 8 s on 4 vCPUs (AMD EPYC).", "Together these used 38 vCPU-minutes."]}}